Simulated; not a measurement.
{"formula": "YSc3Hf2N6", "space_group": "C2/m", "property": "relaxed structure and formation energy", "method": {"name": "r²SCAN", "program": "dft", "known_error": "On compounds other than oxides and halides in our tests, it missed measured formation enthalpies by 0.06 eV per atom and volumes by 1.6% on average. Its competing phases and elements may have used any of our builds. Put on one zero, their energies agreed within 0.13 meV per atom in nine of ten, but about one magnetic run in fifty ended in another state."}, "notes": ["A learned potential took the relaxation's first steps, and DFT finished it. No distortion of lower symmetry was looked for, except any that an order of spins or orbitals brings, so the crystal may be unstable against one.", "The values with spin–orbit coupling rest on a further run, with no atom moved. All the others leave it out.", "The hull is built from a list of measured and predicted phases of these elements, in the same method. Most of those were relaxed by a learned potential and then loosely by DFT, which in a few left the potential's cell as it was.", "In our tests the cohesive energies of 22 transition metals missed by 0.4 eV per atom on average, and a compound carries its elements' errors in proportion.", "The states at the Fermi level are averaged over about 0.1 eV.", "A label such as Sc1 counts that element's sites, in the structure's order.", "Our list of phases has no other structure of this formula, so none was compared."], "values": {"formation_energy_eV_per_atom": -2.081, "energy_above_hull_meV_per_atom": 38, "cohesive_energy_eV_per_atom": 6.89, "band_gap_eV": 0.0, "states_at_fermi_level_per_eV_per_atom": 0.18, "unenhanced_sommerfeld_coefficient_mJ_per_K2_per_mol_of_atoms": 0.43, "density_g_per_cm3": 7.71, "volume_Å3_per_atom": 11.94, "magnetic_order": "none", "formation_energy_with_spin_orbit_eV_per_atom": -2.079, "band_gap_with_spin_orbit_eV": 0.0, "states_at_fermi_level_with_spin_orbit_per_eV_per_atom": 0.18, "dimensions_of_bonding": 3, "is_polar": false, "nearest_neighbours_Å": {"Sc–N": 2.21, "Hf–N": 2.24, "Y–N": 2.35}, "neighbours": {"Y": "6 N (4 at 2.35 and 2 at 2.36 Å), 2 Y at 3.23 Å, 6 Sc (4 at 3.23 and 2 at 3.24 Å) and 4 Hf at 3.25 Å [YN₆ octahedron, angles 87 to 93°]", "Sc1": "6 N (4 at 2.23 and 2 at 2.31 Å), 4 Hf at 3.22 Å, 6 Sc (2 at 3.23 and 4 at 3.24 Å) and 2 Y at 3.24 Å [ScN₆ octahedron]", "Sc2": "6 N at 2.21 to 2.34 Å, 4 Hf (3 at 3.22 and 1 at 3.25 Å), 6 Sc (2 at 3.23 and 4 at 3.24 Å) and 2 Y at 3.23 Å [ScN₆ octahedron]", "Hf": "6 N (1 at 2.24, 1 at 2.25 and 4 at 2.26 Å), 6 Sc (5 at 3.22 and 1 at 3.25 Å), 4 Hf (2 at 3.22 and 2 at 3.23 Å) and 2 Y at 3.25 Å [HfN₆ octahedron]", "N1": "3 Hf (1 at 2.25 and 2 at 2.26 Å) and 3 Sc (2 at 2.30 and 1 at 2.31 Å)", "N2": "3 Sc (1 at 2.21 and 2 at 2.32 Å), 2 Hf at 2.26 Å and 1 Y at 2.36 Å", "N3": "3 Sc (2 at 2.23 and 1 at 2.34 Å), 1 Hf at 2.24 Å and 2 Y at 2.35 Å"}, "lowest_mixture_of_other_formulas": [{"formula": "Sc5Hf3N8", "space_group": "R-3m", "share_of_atoms": 0.8, "formation_energy_eV_per_atom": -2.153, "structure_is_from": "Alexandria"}, {"formula": "Y5HfN6", "space_group": "C2/m", "share_of_atoms": 0.2, "formation_energy_eV_per_atom": -1.98, "structure_is_from": "Alexandria"}], "energy_above_that_mixture_meV_per_atom": 38}, "structure": {"cell": {"a": 14.07, "b": 3.229, "c": 6.471, "beta": 102.94}, "sites": [["Y", "2a", 0, 0, 0], ["Sc", "2c", 0, 0, 0.5], ["Sc", "4i", 0.3329, 0, 0.1672], ["Hf", "4i", 0.3331, 0, 0.6651], ["N", "4i", 0.1688, 0, 0.5801], ["N", "4i", 0.1717, 0, 0.0934], ["N", "4i", 0.4963, 0, 0.7353]], "relaxed_in": "r²SCAN", "before_relaxation": {"source": "a calculated one from the Alexandria database", "space_group": "C2/m", "cell": {"a": 14.119, "b": 3.245, "c": 6.496, "beta": 102.95}, "sites": [["Y", "2a", 0, 0, 0], ["Sc", "2c", 0, 0, 0.5], ["Sc", "4i", 0.3328, 0, 0.1671], ["Hf", "4i", 0.3329, 0, 0.6652], ["N", "4i", 0.1691, 0, 0.5797], ["N", "4i", 0.172, 0, 0.0942], ["N", "4i", 0.496, 0, 0.7346]]}}, "notes_on_the_results": {"notes": ["Through its 6 N, Y shares edges with 2 Y, 6 Sc and 4 Hf, and corners with 6 Sc. Through its 6 N, Sc1 shares edges with 2 Y, 6 Sc and 4 Hf, and corners with 4 Y and 2 Hf. Through its 6 N, Sc2 shares edges with 2 Y, 6 Sc and 4 Hf, and corners with 1 Y and 5 Hf. Through its 6 N, Hf shares edges with 2 Y, 6 Sc and 4 Hf, and corners with 6 Sc.", "The formation energy is relative to hcp Y (ferromagnetic in r²SCAN, unlike the real metal; the moments lower that metal by about 40 meV per Y atom), hcp Sc (ferromagnetic in r²SCAN, unlike the real metal; the moments lower that metal by about 40 meV per Sc atom), hcp Hf and N₂ molecules.", "No lower state came from starting with parallel spins."]}, "run_times": {"relaxation_and_ground_state": ["The learned potential PET-MAD, first guess at the structure, which DFT may not use (12 atoms): 11 s on 4 vCPUs (AMD EPYC).", "r²SCAN single point, 2 runs (12 atoms): 16 s (240 k-points, light settings) and 19 s (80 k-points, spin-polarised) on 4 vCPUs (AMD EPYC).", "r²SCAN single point, 3 runs (12 atoms): from 10 s (240 k-points, spin-polarised, light settings) to 12 s (648 k-points) on 16 vCPUs (AMD EPYC), summing to 32 s.", "r²SCAN relaxation, 2 runs (12 atoms): 16 s (288 k-points, 5 steps) and 16 s (648 k-points, 4 steps) on 16 vCPUs (AMD EPYC).", "r²SCAN single point with band energies (12 atoms, 288 k-points, bands at 404 k-points): 13 s on 16 vCPUs (AMD EPYC).", "r²SCAN single point with density of states (12 atoms, 150 k-points, 1,200-point k-mesh for the density of states): 15 s on 16 vCPUs (AMD EPYC).", "r²SCAN+SOC single point with density of states (12 atoms, 150 k-points, 1,200-point k-mesh for the density of states): 38 s on 16 vCPUs (AMD EPYC).", "Together these used 38 vCPU-minutes."]}}